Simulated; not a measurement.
{"formula": "SnSiP3", "space_group": "Pnma", "property": "Mössbauer parameters", "of": {"nucleus": "119Sn"}, "method": {"name": "r²SCAN", "program": "dft", "known_error": "In our tests its isomer shifts missed 27 measured ones by 0.12 mm/s on average, and its splittings were typically a quarter off, and too large for tin(II)."}, "notes": ["The parameters are for atoms at rest. Velocities are for the γ ray of 23.87 keV. The splitting has the sign of eQVzz, for the excited level's tabulated quadrupole moment Q of −132 mb (Stone, IAEA, INDC(NDS)-0833, 2021).", "The isomer shift is against CaSnO₃ or SnO₂, from the density at the nucleus by a straight line that is fitted to the measured shifts of 27 sites. How well it ranks similar crystals hasn't been tested.", "Spin–orbit coupling is left out, which can move the gradients at and beside Sn. In our tests it moved some heavy elements' by next to nothing, and Bi's in Bi₂Se₃ by over half."], "structure": {"cell": {"a": 6.314, "b": 10.292, "c": 6.547}, "sites": [["Sn", "4a", 0, 0, 0], ["Si", "4c", 0.0198, 0.25, 0.416], ["P", "4c", 0.3832, 0.25, 0.4029], ["P", "8d", 0.0881, 0.5707, 0.4115]], "relaxed_in": "r²SCAN", "starting_structure": "a calculated one from the Alexandria database"}, "values": {"sites": {"Sn": {"isomer_shift_mm_per_s": 2.73, "quadrupole_splitting_mm_per_s": -0.49, "Vzz_1e21_V_per_m2": 5.65, "asymmetry": 0.57, "Vzz_axis": "towards a neighbouring P"}}}, "ground_state": {"method": "r²SCAN", "program": "dft", "energy_above_hull_meV_per_atom": 32, "magnetic_order": "none"}, "notes_on_the_results": {"notes": ["By Löwdin's projections, Sn's valence shell holds 1.59 s and 2.05 p electrons, of which the p orbital along the axis of Vzz holds 0.67 electrons, and the two across it 0.69 each on average. These counts move charge from anions to cations, so they compare only between sites with like neighbours, and to about 0.03 electron. In our tests an imbalance of under 0.2 electron followed the gradient poorly. In a few test crystals an s electron was worth about +3.6 mm/s of shift, and a p electron −0.4."]}, "run_times": {"this_property": ["r²SCAN single point with electric field gradients, 2 runs (20 atoms): 14 s (216 k-points) and 16 s (480 k-points) on 16 vCPUs (AMD EPYC).", "r²SCAN single point (20 atoms, 216 k-points): 16 s on 16 vCPUs (AMD EPYC).", "Together these used 12 vCPU-minutes."]}}